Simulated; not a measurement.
{"formula": "YCoNi2Ga4", "space_group": "R-3m", "property": "plasma frequency and Fermi velocity", "method": {"name": "r²SCAN", "program": "The DFT code and BoltzTraP2 26.3.1", "known_error": "In our tests on 28 metals, its plasma frequencies missed the measured ones by 13% in the median and were mostly too high, most of all in the magnets Fe and FeSn, at 1.7 and 2.6 times the measured."}, "notes": ["BoltzTraP2 interpolated the bands from 264 irreducible k-points. The sums over the Fermi surface are at 300 K, without spin–orbit coupling, averaged over magnetic domains. The plasma frequency is Drude's, unscreened. All electrons are taken to have one mean free path λ, which isn't calculated. Correlations that make electrons heavier are left out.", "These are the figures of the magnetic order that is given, and can change much with that order.", "The remaining notes are on the crystal's structure and ground state.", "r²SCAN puts the magnetic metals Cr, Fe and Co too low in energy beside many of their compounds, so one that has been made can seem unstable, most of all where that element is among its competing phases.", "r²SCAN can give a metal moments that are too large, or that the real one lacks, and can choose the wrong order."], "caution": "The crystal's structure or ground state is in some doubt; see the notes after the results.", "structure": {"cell": {"a": 4.034, "c": 25.63}, "sites": [["Y", "3a", 0, 0, 0], ["Co", "3b", 0, 0, 0.5], ["Ni", "6c", 0, 0, 0.2319], ["Ga", "6c", 0, 0, 0.1323], ["Ga", "6c", 0, 0, 0.4045]], "relaxed_in": "r²SCAN", "starting_structure": "a calculated one from the Alexandria database"}, "values": {"plasma_frequency_eV": 3.52, "rms_fermi_velocity_1e5_m_per_s": 4.11, "resistivity_times_mean_free_path_1e-16_ohm_m2": 17.4, "lowest_plasma_frequency_eV": 2.25, "highest_plasma_frequency_eV": 4.01, "resistivity_times_mean_free_path_along_best_axis_1e-16_ohm_m2": 13.9, "resistivity_times_mean_free_path_along_worst_axis_1e-16_ohm_m2": 35.1}, "ground_state": {"method": "r²SCAN", "program": "dft", "energy_above_hull_meV_per_atom": 59, "magnetic_order": "antiferromagnetic"}, "notes_on_the_results": {"notes": ["The plasma frequency is 4.01 eV in the ab plane and 2.25 along c, with a root mean square of 3.52. On their own k-mesh, these sums have 0.42 states per eV and atom at the Fermi level.", "The resistivity times λ is 13.9 × 10⁻¹⁶ Ω m² in the ab plane and 35.1 along c, with a harmonic mean of 17.4.", "The remaining notes are on the crystal's structure and ground state.", "In its magnetic order, a distortion strains the crystal by up to 0.2%, which is averaged out in the structure that is given."]}, "run_times": {"this_property": ["r²SCAN single point with band energies, 3 runs (16 atoms, 400 k-points, spin-polarised): from 64 s (bands at 104 k-points) to 1.9 min (bands at 320 k-points) on 16 vCPUs (AMD EPYC), summing to 4.2 min.", "BoltzTraP2, band interpolation and Boltzmann transport, 2 runs (16 atoms, 18 bands): 4 s (104 irreducible k-points) and 5 s (264 irreducible k-points) on 4 vCPUs (Intel Xeon).", "Together these used 68 vCPU-minutes."]}}